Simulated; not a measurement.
{"formula": "AgGaSeS", "space_group": "I2_12_12_1", "property": "surface energy and band edges", "of": {"face": "(1 0 1)", "terminations": ["Se, with Ga at 0.50 Å beneath it as cut", "Ag, with S at 0.73 Å beneath it as cut"]}, "method": {"name": "r²SCAN on a slab, with HSE06 for the band edges that are marked so", "program": "dft", "known_error": "In our tests on ten faces, ionisation energies were on average 0.4 eV off in HSE06 and 0.8 in r²SCAN, and up to 1.1 and 1.7 too low (MgO), and seven faces' affinities 0.3 and 0.4 eV off on average, and up to 0.9 and 1.2; the surface energy is untested."}, "notes": ["The cut breaks 5.5 Ag–Se (2.67 Å), 2.7 Ag–S (2.55 Å) and 2.7 Ga–S (2.30 Å) bonds per nm², for the two new faces together.", "The slab's two sides differ, so its energy and stress are their means, and any pair of numbers is in the order of the terminations.", "The slab is bare and stoichiometric. A learned potential (PET-OMat) chose its cut and starting positions, from which r²SCAN relaxed it, with its middle held. A reconstruction may have been missed.", "The remaining notes are on the crystal's structure and ground state.", "r²SCAN puts Cu's and Ag's filled d levels too high, so such a compound's gap is typically 0.6 to 1.1 eV too narrow, and can close."], "structure": {"cell": {"a": 5.767, "b": 5.989, "c": 10.694}, "sites": [["Ag", "4c", 0, 0.25, 0.1056], ["Ga", "4c", 0, 0.25, 0.6229], ["Se", "4a", 0.2736, 0, 0.25], ["S", "4b", 0.25, 0.5467, 0]], "relaxed_in": "r²SCAN", "starting_structure": "a calculated one from the Open Quantum Materials Database", "slab": {"atoms": 32, "thickness_A": 20.3, "surface_cell": {"a": 5.99, "b": 6.77, "gamma": 116.2}}}, "values": {"mean_surface_energy_J_per_m2": 0.42, "ionisation_energy_eV": [5.91, 5.69], "electron_affinity_eV": [4.66, 4.44], "ionisation_energy_hse06_eV": [6.33, 6.08], "electron_affinity_hse06_eV": [4.46, 4.22], "mean_tensile_surface_stress_averaged_over_directions_N_per_m": 0.0, "outer_atoms_move_out_from_slab_middle_A": [{"Se": -0.05}, {"Ag": -0.88}]}, "ground_state": {"method": "r²SCAN", "program": "dft", "energy_above_hull_meV_per_atom": 4, "magnetic_order": "none"}, "run_times": {"this_property": ["The learned potential PET-OMat, first guess at the structure, which DFT may not use (8 atoms): 13 s on 4 vCPUs (Intel Xeon).", "The learned potential PET-OMat, screening and relaxations of candidate slabs, 3 runs (at most 128 atoms): from 42 s (1 face) to 6.8 min (14 faces) on 16 vCPUs, summing to 8.4 min.", "r²SCAN single point, 8 runs (cell with vacuum): from 18 s (24 atoms, 12 k-points) to 32 s (40 atoms, 9 k-points) on 16 vCPUs (AMD EPYC), summing to 3.2 min.", "r²SCAN single point, 7 runs: from 7 s (8 atoms, 54 k-points) to 50 s (24 atoms, 9 k-points, cell with vacuum) on 4 vCPUs (AMD EPYC), summing to 2.5 min.", "r²SCAN relaxation in a fixed cell, 6 runs (9 k-points, cell with vacuum): from 23 s (24 atoms, 5 steps) to 46 s (40 atoms, 5 steps) on 16 vCPUs (AMD EPYC), summing to 3.3 min.", "r²SCAN single point with band energies, 3 runs (cell with vacuum): from 53 s (32 atoms, 12 k-points, bands at 29 k-points) to 56 s (40 atoms, 9 k-points, bands at 20 k-points) on 16 vCPUs (AMD EPYC), summing to 2.7 min.", "r²SCAN single point with band energies, 2 runs (8 atoms, bands at 1 k-point): 6 s (48 k-points) and 8 s (75 k-points) on 4 vCPUs (AMD EPYC).", "HSE06 single point with band energies (8 atoms, 75 k-points, bands at 3 k-points): 32 s on 16 vCPUs (AMD EPYC).", "HSE06 single point, 3 runs (24 atoms, cell with vacuum): from 3.8 min to 5.9 min (both of those: 6 k-points) on 16 vCPUs (AMD EPYC), summing to 14 min.", "Together these used 8.9 vCPU-hours.", "These runs were for 3 cuts of its faces together."]}}